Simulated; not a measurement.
{"property": "adsorption energy", "adsorbate": "SiCl2", "adsorbate_name": "silicon dichloride", "adsorbate_formula": "Cl2Si", "surface": "bare monoclinic HfO₂(-111)", "series": ["Adsorption of SiCl2 on bare oxides, changing the oxide", "Adsorption of SiCl2 on monoclinic HfO₂(-111), changing how the surface is ended"], "definition": "The energy of the slab with one adsorbate, less those of the relaxed clean slab and the free adsorbate, so that a negative one means binding. It has no zero-point, thermal or spin–orbit term.", "method": "Plane-wave PAW DFT, with a dipole correction and Gaussian smearing of 0.01 eV, extrapolated to none. r²SCAN+rVV10 relaxed the slabs at a cutoff of 570 eV with the Γ point. rev-vdW-DF2, RPBE-D3, HSE06-D3 and ωB97M-V are self-consistent single points on those structures, at 510 eV (570 for ωB97M-V). D3 is the dftd3 library's, with zero damping for RPBE and Becke–Johnson damping for HSE06. The free adsorbate is in a box, at Γ. The DFT code's cutoffs are the middle of a smooth edge, and its single points have its search for lower electronic states. The slab's runs have no spin, and that with the adsorbate was tested for a magnetic state.", "slab": "The slab was cut from the bulk crystal, with 3 trilayers, of which the lowest is held. Its back is bare and relaxed. Its cell has 72 O and 36 Hf, and one adsorbate on one side, which is 0.76 per nm².", "search": "The learned potential PET-MAD with D3 proposed poses from 80 starts and 24 further moves. DFT took a few steps in 5 trials, and went on to relax 3. The search was for the whole molecule, and didn't look for its reactions, whose products may lie much lower. Whichever whole structure was lowest was relaxed further, with a tolerance of 0.005 eV/Å. DFT also started from the structure that was found for it on the like face of ZrO2. Starts were put in contact, so a barrier may lie between the gas and a structure here.", "known_errors": "Against 25 measured energies of small molecules on bare MgO, TiO₂ and ZnO, r²SCAN+rVV10 passed our check. It missed them by 0.12 eV on average (20% of their mean), always binding too strongly, and changes between like cases by 0.08 eV (23%). The other methods' errors in the energies were 9% in rev-vdW-DF2, 17% in RPBE-D3, 24% in HSE06-D3 and 19% in ωB97M-V. None of those adsorbates had Cl or Si, so this case counts as unchecked. In 76 adsorptions of molecules on silicon and, less often, its oxide and nitride, mostly weak ones, the mean differences from our values corrected to CCSD(T) were 8% (0.05 eV) for r²SCAN+rVV10, 10% for rev-vdW-DF2, 12% for ωB97M-V, 15% for RPBE-D3 and 17% for HSE06-D3. In 70 random cases, two searches that were at least as thorough as this one differed by over 0.05 eV in five (by up to 1.2 eV, or about 50%), and in a sixth only one of them found a minimum with the molecule whole. So a lower structure is missed in a few per cent or more. In 25 cases, 1.3 to 2 times the area moved the energy by 0.02 eV on average (1%), and 0.19 at most. In 27 cases on nine crystalline faces, a slab half as thick again moved it by 0.01 eV on average (1%) and 0.08 at most, but on rutile TiO₂(110) the thickness moved it by up to 0.3 eV (12%).", "adsorption_energy_eV": {"r²SCAN+rVV10": -3.16, "rev-vdW-DF2": -2.75, "RPBE-D3": -2.49, "HSE06-D3": -3.32, "ωB97M-V": -3.23}, "agreement": "The 5 functionals agree on the sign. They span 0.83 eV, or 26% of r²SCAN+rVV10's value.", "in_r²SCAN+rVV10": {"geometry": {"about": "A bond here is a distance within 0.4 Å of the sum of two covalent radii, or 0.3 Å with H.", "binding": "2 of its Cl are each bonded to 1 Hf of the surface; its Si is bonded to 1 O of the surface.", "bonds_to_the_surface": {"adsorbate Cl (which had bonds to 1 Si) to surface Hf (which had bonds to 6 O)": {"ang": [2.64, 2.67], "bond_index_ICOBI": [0.46, 0.42]}, "adsorbate Si (which had bonds to 2 Cl) to surface O (which had bonds to 2 Hf)": {"ang": [1.66], "bond_index_ICOBI": [0.84]}}, "height_of_its_lowest_Cl_over_the_outermost_O_ang": 1.26, "its_most_changed_bonds_free_and_adsorbed_ang": {"Si–Cl": [[2.08, 2.429], [2.079, 2.305]]}, "angles_free_and_adsorbed_deg": {"at its bonded Si": [[101.5], [95.4]]}, "largest_move_in_the_slab_but_for_H_ang": {"O": 0.28}, "shortest_distance_to_its_periodic_images_ang": 8.88}, "parts_of_the_energy_eV": {"straining_the_slab": 1.39, "straining_the_adsorbate": 0.93, "joining_the_two_in_those_shapes": -5.48}, "rVV10's_term_within_the_whole_eV": -0.4, "bader_charges_e": {"net_on_the_adsorbate's_atoms": 0.12, "at_its_closest_bonds_before_and_after": {"adsorbate Si (which had bonds to 2 Cl)": [1.51, 1.55], "surface O (which had bonds to 2 Hf)": [-1.25, -1.55], "adsorbate Cl (which had bonds to 1 Si)": [-0.76, -0.71], "surface Hf (which had bonds to 6 O)": [2.69, 2.7]}}, "dipole_of_the_free_adsorbate_debye": 0.78, "shift_of_the_vacuum_level_on_adsorption_eV": 0.4, "vibrations": {"about": "Harmonic and unscaled. The slab is fixed but for atoms bonded to the adsorbate (unless 6.5 or more times as heavy as their partner), so some modes are partly the slab's. The zero-point change is with all of it fixed. The adsorbed list has only modes with over 12% of their kinetic energy on the adsorbate, so it may lack the Si–O stretching against the surface, in which mostly the slab's lighter atom moves. Modes against the surface are rough, and those under 100 cm⁻¹ aren't listed.", "free_per_cm": [509, 504, 197], "adsorbed_per_cm": [862, 486, 332, 322, 295, 240, 217, 204, 180, 151, 144, 139, 108], "change_of_zero_point_energy_on_adsorption_eV": 0.05}, "other_relaxed_structures": [{"binding": "Its Si is bonded to 2 O of the surface; 1 of its Cl is bonded to 1 Hf of the surface. Within the slab 2 Hf–O bonds opened.", "closest_bonds": ["adsorbate Si (which had bonds to 2 Cl) to surface O (which had bonds to 3 Hf), 1.58 Å", "adsorbate Si (which had bonds to 2 Cl) to surface O (which had bonds to 2 Hf), 1.63 Å"], "energy_from_the_same_zero_eV": -1.36}], "structure": {"about": "In Å, from the slab's nearest atom, with z along the outward normal.", "cell_ang": [[11.87, 0.0, 0.0], [-4.945, 11.033, 0.0], [0.0, 0.0, 30.0]], "adsorbate": ["Si 0.26 0.36 1.60", "Cl -1.92 1.08 1.73", "Cl 1.21 2.56 1.22"], "nearest_atoms_of_the_slab": ["O 0.00 0.00 0.00", "Hf 1.48 3.00 -1.36", "Hf -1.81 0.87 -0.93", "O -2.88 2.75 -0.56", "O 3.50 2.59 -0.73", "O -0.52 2.42 -1.25", "O -2.89 -1.09 -0.61", "O 0.35 4.78 -1.15", "O 2.76 -0.99 -0.51", "Hf 0.99 -0.95 -1.61", "O 1.90 1.01 -1.98"]}}, "orbital_levels_from_the_vacuum_eV": {"about": "A thin slab's edges differ from a thick crystal's, and may be those of either face. An empty level within 1.2 eV of the vacuum is left out.", "r²SCAN+rVV10": {"clean_slab_over_the_whole_zone": {"highest_filled": -6.84, "lowest_empty": -2.36}, "free_adsorbate": {"highest_filled": -6.88, "lowest_empty": -3.58}, "clean_slab_on_the_mesh": {"highest_filled": -6.86, "lowest_empty": -2.3}, "with_the_adsorbate_on_the_mesh": {"highest_filled": -6.36, "lowest_empty": -2.72, "shares_of_those_on_the_adsorbate": [0.85, 0.01]}}, "HSE06": {"clean_slab_over_the_whole_zone": {"highest_filled": -7.52, "lowest_empty": -1.91}, "free_adsorbate": {"highest_filled": -7.41, "lowest_empty": -3.29}, "with_the_adsorbate_on_the_mesh": {"highest_filled": -6.81, "lowest_empty": -2.27, "shares_of_those_on_the_adsorbate": [0.86, 0.01]}}}, "runs_below": "They are those on the slab with its adsorbate, and any that ran out of memory. The references' had like inputs, and are left out with their warnings. The first steps were stopped after six on purpose, which the DFT code can call a failure.", "run_times": ["search for poses with the learned potential PET-MAD-S 1.6.0 and D3 (111 atoms): 746 s on 16 vCPUs (Intel Xeon).", "r²SCAN+rVV10 first steps from several poses in the DFT code (111 atoms): 482 s on 8 vCPUs (AMD EPYC).", "r²SCAN+rVV10 relaxation, 4 runs (111 atoms): 66 to 316 s each on 8 vCPUs (AMD EPYC, AMD EPYC 9755, Intel Xeon).", "r²SCAN+rVV10 forces at displaced structures, for vibrations, in the DFT code (111 atoms): 1,257 s on 8 vCPUs (AMD EPYC).", "r²SCAN+rVV10 single point, 2 runs (111 atoms): 648 to 723 s each on 8 vCPUs (Intel Xeon).", "rev-vdW-DF2 and RPBE single points (111 atoms): 92 s on 8 vCPUs (AMD EPYC 9755).", "HSE06 single point (111 atoms): 1,365 s on 8 vCPUs (AMD EPYC 9755).", "run in the DFT code that needed more memory: 3,476 s on 8 vCPUs (AMD EPYC 9755).", "ωB97M-V single point (111 atoms): 2,559 s on 16 vCPUs (AMD EPYC 9755)."]}